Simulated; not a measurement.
{"formula": "YBiS3", "space_group": "P2_1/m", "property": "band gap under pressure", "method": {"name": "r²SCAN+rVV10, from cells of slightly less and more volume with the shape and atoms relaxed, at 0 K", "program": "dft", "known_error": "In our tests of r²SCAN on nine mostly stiff crystals without moments, the gap's dE/d ln V was on average 1.0 eV from the measured one and its dE/dP 7 meV per GPa, though a soft crystal's error per GPa can be many times that."}, "notes": ["Its molecules, chains or layers are only weakly bound to one another, so the modulus, and any slope per GPa, is rough.", "The slopes leave out spin–orbit coupling, which can change them.", "The remaining notes are on the crystal's structure and ground state.", "Without spin–orbit coupling, the gap in r²SCAN+rVV10 of a compound of Pb, Bi or Po can be far wider than the real one, as it is in PbTe and Bi₂Te₃.", "With spin–orbit coupling a gap in r²SCAN+rVV10 is usually too narrow, so it needn't be nearer the real one than the gap without."], "structure": {"cell": {"a": 7.118, "b": 3.995, "c": 9.071, "beta": 90.48}, "sites": [["Y", "2e", 0.0751, 0.25, 0.1959], ["Bi", "2e", 0.4149, 0.25, 0.8017], ["S", "2e", 0.096, 0.25, 0.6577], ["S", "2e", 0.4174, 0.25, 0.3399], ["S", "2e", 0.7824, 0.25, 0.9899]], "relaxed_in": "r²SCAN+rVV10", "starting_structure": "a calculated one from the Alexandria database"}, "values": {"gap_slope_with_pressure_meV_per_GPa": -134, "gap_slope_with_log_volume_eV": 3.75, "least_direct_gap_slope_with_log_volume_eV": 6.05, "hydrostatic_bulk_modulus_GPa": 27.9}, "ground_state": {"method": "r²SCAN+rVV10", "program": "dft", "energy_above_hull_meV_per_atom": 53, "band_gap_eV": 1.82, "band_gap_with_spin_orbit_eV": 1.5, "magnetic_order": "none"}, "notes_on_the_results": {"notes": ["With 2% less and more volume (steps of 0.02 in ln V), and the shape and atoms relaxed, the pressure changes by +0.60 and −0.51 GPa, which is a bulk modulus of 27.9 GPa. Each 1% of volume changes a by 0.00%, b by 0.08% and c by 0.92%, and the angles too.", "The r²SCAN+rVV10 gap changes by −82 meV when squeezed and by +68 meV when stretched, so dE/d ln V is 3.75 eV and dE/dP is −134.3 meV per GPa.", "The least direct gap changes by −127 meV when squeezed and by +115 meV when stretched, so its dE/d ln V is 6.05 eV and its dE/dP is −216.7 meV per GPa."]}, "run_times": {"this_property": ["r²SCAN+rVV10 relaxation in a fixed cell, 9 runs (10 atoms, 144 k-points): from 11 s (3 steps) to 23 s (5 steps) on 16 vCPUs (AMD EPYC), summing to 2.5 min.", "r²SCAN+rVV10 single point with band energies, 2 runs (10 atoms, 40 k-points, bands at 59 k-points): 7 to 8 s each on 16 vCPUs (AMD EPYC).", "r²SCAN+rVV10 single point with band energies (10 atoms, 36 k-points, bands at 42 k-points): 7 s on 4 vCPUs (AMD EPYC).", "Together these used 45 vCPU-minutes."]}}